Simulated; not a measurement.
{"material": "amorphous Zn₅₈Ga₂₂W₂₀ oxide", "nominal_atomic_percent": {"Ga": 8.76, "O": 60.16, "W": 7.97, "Zn": 23.11}, "how_its_cells_were_made": "The learned potential PET-MAD-S 1.6 cooled 6 melts of about 100 atoms (starting temperature 3100 to 4300 K) at 69 to 95 K/ps, with its pressure corrected to DFT's, to 45% of their starting temperature, and then to 300 K in a few ps. VASP, in r²SCAN+rVV10 without spin, then relaxed each glass's atoms and volume at 0 K. Springs kept the hot anions from pairing. So fast a quench leaves more disorder than a real glass has, and the composition may really crystallise or unmix.", "cell": "Number 6 of 6. One cell's values scatter about the glass's.", "atoms_in_the_cell": {"Ga": 8, "O": 59, "W": 8, "Zn": 23}, "structure": {"method": "A learned potential's quench, last relaxed in r²SCAN+rVV10 by our DFT code.", "cubic_cell_side_angstrom": 11.118, "positions_angstrom": {"Ga": [[4.61, 5.33, 6.5], [6.94, 5.19, 8.49], [3.94, 7.97, 1.89], [4.74, 8.19, 4.87], [7.64, 3.89, 4.61], [3.62, 1.92, 10.98], [7.34, 6.94, 5.46], [7.87, 6.01, 0.3]], "O": [[9.87, 7.81, 4.25], [10.34, 1.69, 10.49], [0.05, 4.07, 0.13], [1.1, 6.48, 3.75], [8.46, 5.59, 4.81], [4.47, 9.54, 6.06], [1.72, 1.13, 10.63], [9.45, 10.82, 3.98], [1.69, 10.87, 5.11], [6.25, 7.54, 4.09], [6.74, 1.9, 1.85], [8.95, 10.57, 9.11], [2.04, 2.95, 4.47], [1.25, 2.7, 7.11], [7.55, 3.5, 9.3], [10.32, 10.21, 6.43], [4.48, 0.48, 0.46], [3.47, 5.44, 10.3], [7.65, 1.23, 10.53], [10.09, 5.3, 2.68], [3.45, 2.26, 9.13], [7.71, 3.59, 6.41], [6.22, 4.2, 3.53], [8.3, 9.68, 0.51], [10.3, 4.15, 8.32], [1.31, 10.99, 8.06], [2.5, 3.14, 0.8], [5.28, 9.25, 1.51], [1.54, 6.41, 0.49], [3.55, 7.32, 8.67], [2.85, 4.6, 7.13], [9.54, 6.48, 10.93], [7.01, 10.63, 3.0], [3.41, 8.59, 3.56], [6.61, 6.18, 10.05], [4.44, 3.7, 5.48], [4.21, 6.15, 2.05], [5.23, 3.12, 10.99], [4.5, 1.01, 3.67], [1.42, 8.38, 6.42], [8.32, 2.27, 4.0], [0.25, 2.05, 2.12], [3.5, 1.3, 6.43], [6.13, 9.0, 8.97], [10.95, 10.29, 11.05], [10.86, 5.29, 5.8], [3.86, 6.69, 5.53], [0.94, 6.09, 8.84], [6.13, 0.86, 7.79], [7.26, 6.9, 1.72], [7.89, 4.14, 0.72], [9.18, 0.83, 1.49], [6.22, 6.32, 6.83], [8.5, 6.22, 8.08], [5.39, 4.28, 7.97], [3.57, 8.06, 0.04], [1.29, 8.55, 9.77], [7.9, 8.47, 6.28], [3.63, 10.31, 9.16]], "W": [[2.12, 7.0, 9.89], [6.92, 2.68, 0.25], [0.65, 2.45, 0.52], [2.77, 2.91, 6.0], [8.36, 0.72, 3.06], [9.33, 10.91, 10.84], [0.95, 10.1, 6.51], [10.52, 6.16, 4.18]], "Zn": [[4.3, 0.71, 8.19], [3.78, 4.14, 8.99], [3.73, 11.01, 4.99], [3.02, 5.03, 1.05], [9.2, 4.74, 6.8], [10.9, 5.83, 1.0], [7.43, 7.9, 8.09], [1.58, 1.72, 8.68], [5.97, 5.96, 2.82], [4.91, 6.9, 10.23], [1.7, 10.37, 9.98], [9.12, 9.37, 5.2], [9.38, 2.96, 9.43], [5.17, 0.04, 2.2], [6.63, 2.62, 7.66], [7.14, 8.8, 1.82], [2.24, 7.48, 4.86], [5.05, 2.75, 3.81], [4.64, 9.81, 10.75], [4.36, 8.95, 7.91], [7.08, 10.68, 8.69], [10.08, 5.89, 9.24], [0.86, 4.7, 7.4]]}}, "density": {"method": "The volume that VASP's r²SCAN+rVV10 gave after the learned potential's quench.", "known_error": "It was 4% from the measured density (root mean square) in 45 oxide glasses and dense films.", "g_per_cm3": 5.41}, "thermal_conductivity": {"method": "Calculated by the harmonic theory of Allen and Feldman, in r²SCAN+rVV10 without spin, by our plane-wave PAW DFT code. That relaxed the cell's atoms again at its volume, to 0.003 eV/Å, and found its force constants by perturbation theory, at 500 eV and Γ. They were interpolated to 4×4×4 wavevectors, with the long-ranged forces of the Born charges. A mode's diffusivity sums its couplings to the others by the heat flux, and we gave that sum's delta function a Gaussian's standard deviation of 0.98 meV, which is four spacings of the lower half of the modes. The modes have Bose–Einstein statistics, and the structure is frozen at every temperature. Anharmonicity, the long free paths of sound waves, any electrons' heat and a film's interfaces are left out.", "known_error": "It usually reads low, and it failed its check on films. For about 55 bulk oxide glasses at room temperature, it gave a median 0.8 of the measured value, and 0.65 to 1.1 for eight in ten. About a quarter of those were measured as diffusivities, which we multiplied by our own heat capacities. For 19 oxide and nitride films the median was 0.8 too, but that range was 0.5 to 1.6, and it predicted the changes between one laboratory's films no better than assuming none. In–Zn and In–Ga–Zn oxides read 0.45 to 0.75, and no oxide of Hf or Zr could be checked. Other temperatures are nearly unchecked, and the cold values can be much lower still, as Si₃N₄'s was at 100 K.", "at_300_k_w_per_m_k": 0.531, "along_x_y_and_z_at_300_k_w_per_m_k": [0.541, 0.559, 0.494], "by_temperature_w_per_m_k": {"100 K": 0.33, "150 K": 0.414, "200 K": 0.468, "250 K": 0.505, "300 K": 0.531, "400 K": 0.564, "500 K": 0.583, "600 K": 0.594}}, "dielectric_response": {"method": "Perturbation theory in r²SCAN+rVV10 by our DFT code, on a shifted 2×2×2 mesh, with the ions' part from the harmonic modes at Γ. One soft mode can dominate that part in a cell.", "known_error": "These weren't themselves checked against measurements. In 356 oxide cells both constants were a median 2% above those of a method in VASP, whose static constant erred by about 25% against measured oxides. That one was 1.6 to 1.8 times too high for five of nine films with much La or Zr, and only 0.4 to 0.6 of the four highest measured constants, those of Nb₂O₅, SrTa₂O₆, LaLuO₃ and a bismuth borate.", "electronic_dielectric_constant": 3.52, "static_dielectric_constant": 10.2, "mean_born_charges_e": {"Ga": 2.87, "O": -1.87, "W": 4.82, "Zn": 2.12}}, "run_times": ["r²SCAN+rVV10 relaxation, perturbation theory with a field and Allen–Feldman sums in our DFT code (98 atoms): 620 s on 16 vCPUs (AMD EPYC)."]}